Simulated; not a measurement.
{"formula": "YO(NO3)", "space_group": "Pcca", "property": "band gap", "method": {"name": "HSE06, without phonons or spin–orbit coupling, but for the values that name the coupling", "program": "dft", "known_error": "In our tests on crystals other than halides to which it gave 4 to 6 eV, HSE06 missed 14 measured band gaps by 0.4 eV on average, nearly always too narrow, and 28 edges of absorption by as much, either way."}, "notes": ["The nitrate ion also absorbs light near 4.1 eV, by an excitation within the ion, which a band gap leaves out (in water at 303 nm: Holliman et al., 2017, Sci. Rep. 7, 11105).", "HSE06's band edges were sought on its k-mesh, at points where the ground state's bands lie at or near their edges, and where its own levels pointed to a narrower gap. So a place that symmetry doesn't fix is usually taken from those bands, and is only rough.", "Coordinates of k are in the reciprocal axes of the conventional cell."], "caution": "The crystal's structure or ground state is in some doubt; see the notes after the results.", "structure": {"cell": {"a": 5.449, "b": 9.185, "c": 5.45}, "sites": [["Y", "4c", 0, 0.1228, 0.25], ["N", "4c", 0, 0.6434, 0.25], ["O", "4c", 0, 0.5136, 0.25], ["O", "4d", 0.25, 0, 0.0105], ["O", "8f", 0.1404, 0.2823, 0.8926]], "relaxed_in": "r²SCAN+rVV10", "starting_structure": "a calculated one from the Materials Project"}, "values": {"band_gap_eV": 4.53, "gap_type": "indirect", "valence_top_at": "zone-boundary point k = (0.5, 0, 0)", "conduction_bottom_at": "near k = (0.21, 0, 0)", "least_direct_gap_eV": 4.58, "least_direct_gap_at": "near k = (0.33, 0, 0)", "band_gap_with_spin_orbit_eV": 4.53}, "ground_state": {"method": "r²SCAN+rVV10", "program": "dft", "energy_above_hull_meV_per_atom": 0, "band_gap_eV": 3.3, "magnetic_order": "none"}, "notes_on_the_results": {"notes": ["Spin–orbit coupling doesn't change the gap in r²SCAN on this structure, and so is taken not to change HSE06's.", "The remaining notes are on the crystal's structure and ground state.", "Only estimates put some other structures of this formula higher, so one may still be lower. They rest partly on a stored DFT result in the DFT code's r²SCAN, shifted by a fit to the scale of the DFT code's r²SCAN+rVV10, and partly on a structure that a learned potential relaxed, and DFT didn't."]}, "run_times": {"this_property": ["HSE06 single point with band energies (24 atoms, 18 k-points, bands at 9 k-points): 16 s on 16 vCPUs (AMD EPYC).", "r²SCAN single point (24 atoms, 36 k-points): 9 s on 4 vCPUs (AMD EPYC).", "r²SCAN single point (24 atoms, 150 k-points): 8 s on 16 vCPUs (AMD EPYC).", "r²SCAN single point with band energies (24 atoms, 36 k-points, bands at 72 k-points): 12 s on 16 vCPUs (AMD EPYC).", "r²SCAN single point with band energies, 2 runs (24 atoms, 36 k-points): 13 s (bands at 14 k-points) and 15 s (bands at 27 k-points) on 4 vCPUs (AMD EPYC).", "r²SCAN+SOC single point with band energies (24 atoms, 36 k-points, with a search for the band edges over many further k-points): 12 s on 16 vCPUs (AMD EPYC).", "Together these used 15 vCPU-minutes.", "Of these, the runs added for a study of the band edges with spin–orbit coupling (methods run: r²SCAN, r²SCAN+SOC) used 11 vCPU-minutes.", "A calculation may also rest on runs that weren't added for it."]}}